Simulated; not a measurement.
{"formula": "SrCu2Si", "space_group": "R-3m", "property": "optical response and colour of a metal", "method": {"name": "r²SCAN", "program": "dft", "known_error": "In our tests on 21 metals, its reflectance near 633 nm missed the measured one by 4 percentage points in the median, but by 19 to 28 in copper, TiN and AuAl₂, and in an earlier test by 38 in VN."}, "notes": ["The spectrum is that of independent particles, without local fields or spin–orbit coupling. The free electrons' damping isn't calculated, but taken as 0.1 eV. The transitions between bands are smeared by 0.1 eV, and their lifetimes, which would smooth peaks and dips, are left out.", "A reflectance is a flat surface's at normal incidence, and the colour is that of its mirror reflection in daylight. They and ε are means over polarisations. The film is free-standing and has that mean ε, and the sunlight is AM1.5G. The sphere is far smaller than the wavelength, and a value for a range is a mean over photon energy. The dip is the lowest clear local minimum from 390 to 750 nm, and its place is only rough.", "r²SCAN puts the filled d bands of Cu too high, so any transitions from them begin too low, in a true metal by some tenths of an eV.", "The lowest plasmon is taken as the first energy at which ε₁ rises through zero with an ε₂ under 2, or under 5 if that zero is sharp. The strongest peak of energy loss can lie far higher."], "values": {"unscreened_plasma_energy_of_free_electrons_eV": 5.12, "least_unscreened_plasma_energy_over_polarisations_eV": 3.32, "polarisation_of_plasmon_and_onset": "across c", "lowest_plasmon_eV": 2.67, "interband_onset_eV": null, "width_of_clear_window_above_plasmon_eV": 0.0, "reflectance_percent": {"450 nm": 30, "550 nm": 61, "633 nm": 63, "650 nm": 62}, "permittivity_at_633_nm": {"ε1": -4.2, "ε2": 15}, "dip_in_reflectance": {"wavelength_nm": 460, "reflectance_percent": 29}, "interband_ε2": {"0.5 eV": 4.8, "0.75 eV": 8.1, "1 eV": 15, "1.25 eV": 22, "1.5 eV": 15, "2 eV": 15, "3 eV": 7.7, "5 eV": 5.0}, "plasmonic_quality_−ε1/ε2_at_633_nm": 0.27, "colour_CIELAB": {"L*": 81, "a*": -5, "b*": 27, "C*": 28}, "sunlight_absorbed_by_an_opaque_piece_percent": 43, "daylight_through_a_10_nm_film_percent": 42, "width_of_hyperbolic_range_eV": 0.0, "absorption_of_a_small_sphere_in_water_um2_per_um3": {"400 to 700 nm": 28, "700 to 1350 nm": 5.5}, "mean_interband_ε2_from_800_to_2500_nm": 14}, "structure": {"cell": {"a": 4.131, "c": 15.863}, "sites": [["Sr", "3a", 0, 0, 0], ["Cu", "6c", 0, 0, 0.1894], ["Si", "3b", 0, 0, 0.5]], "relaxed_in": "r²SCAN", "starting_structure": "a calculated one from the Alexandria database"}, "ground_state": {"method": "r²SCAN", "program": "dft", "energy_above_hull_meV_per_atom": 6, "magnetic_order": "none"}, "notes_on_the_results": {"notes": ["The free electrons' plasma energy is 5.12 eV (5.8 across c and 3.3 along c). The plasmon is given for light polarised across c, where the crystal conducts best. With the transitions between bands, the lowest plasmon lies at 2.67 eV, where that polarisation's ε₁ rises through zero and ε₂, with the free electrons' part, is 4.5. With such a loss a zero counts only if its width is under a fifth of its energy, and this one's width is 0.46 eV. By axis, the lowest plasmons are: 2.67 eV across c and none under 8 eV (a zero at 0.86 eV is too damped) along c.", "Up to 8 eV, the mean ε₂ of the transitions between bands has local peaks of 22 at 1.2 eV, 8.1 at 3.0 eV and 8.4 at 4.3 eV. For light polarised across c, the ε₂ of the transitions between bands is already over 1 at 0.3 eV, the lowest energy that is looked at, so no onset is given. It is over 1 at the plasmon, so no clear window, in which it would stay under 1, opens there.", "At 633 nm, by axis, ε is −11 + 11i across c and 8.9 + 24i along c. Depending on the polarisation, it reflects 69% across c and 52% along c, a contrast of 16 points by the unrounded values.", "Between 0.5 and 5 eV, a small sphere of it in water absorbs with its most prominent peak at 2.52 eV, where its cross-section for each volume is 54 μm² per μm³ and ε is −3.1 + 4.0i for the polarisation that absorbs most. By 5 eV that cross-section has risen further, to 93. The sphere's plasmon needs ε₁ near −3.5 and a small ε₂.", "From 4.09 eV to 6.86 eV, ε₁ is negative for one polarisation and positive for another, and that is the widest of several such stretches. But to count as hyperbolic it has to be larger in size than ε₂ in both, and no such range is 0.05 eV wide. Within that stretch it comes nearest at 4.41 eV, where ε is −2.6 + 9.0i across c and 1.9 + 6.9i along c."]}, "run_times": {"this_property": ["r²SCAN single point with independent-particle optics (4 atoms, 864 k-points, 29 empty bands, k·p interpolation between the k-points): 5.5 min on 4 vCPUs (AMD EPYC)."]}}